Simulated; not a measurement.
{"formula": "LaAg6F12", "space_group": "R-3", "property": "relaxed structure and formation energy", "method": {"name": "r²SCAN", "program": "dft", "known_error": "On oxides and halides in our tests, it missed measured formation enthalpies by 0.07 eV per atom and volumes by 1% on average. Its competing phases and elements may have used any of our builds. Put on one zero, their energies agreed within 0.13 meV per atom in nine of ten, but about one magnetic run in fifty ended in another state."}, "notes": ["A learned potential took the relaxation's first steps, and DFT finished it. No distortion of lower symmetry was looked for, except any that an order of spins or orbitals brings, so the crystal may be unstable against one.", "The hull is built from a list of measured and predicted phases of these elements, in the same method. Most of those were relaxed by a learned potential and then loosely by DFT, which in a few left the potential's cell as it was.", "In our tests the cohesive energies of 22 transition metals missed by 0.4 eV per atom on average, and a compound carries its elements' errors in proportion.", "A label such as F1 counts that element's sites, in the structure's order.", "The formation energy is relative to fcc Ag, double hcp La and F₂ molecules.", "Our list of phases has no other structure of this formula, so none was compared.", "r²SCAN can choose the wrong magnetic order, or give one to a crystal that really has none."], "caution": "Some of these results are doubtful; see the notes after them.", "values": {"formation_energy_eV_per_atom": -1.87, "energy_above_hull_meV_per_atom": 79, "cohesive_energy_eV_per_atom": 3.54, "band_gap_eV": 0.15, "gap_is_direct": true, "least_direct_gap_eV": 0.15, "density_g_per_cm3": 5.59, "volume_Å3_per_atom": 15.84, "magnetic_order": "ferromagnetic", "kind_of_order_is_decided_in_this_method": true, "net_moment_μB_per_formula_unit": 3.0, "dimensions_of_bonding": 3, "is_polar": false, "nearest_neighbours_Å": {"Ag–F": 2.19, "La–F": 2.32}, "neighbours": {"Ag": "6 F at 2.19 to 2.55 Å", "La": "6 F at 2.32 Å [LaF₆ octahedron]", "F1": "4 Ag at 2.19 to 2.55 Å", "F2": "2 Ag at 2.28 and 2.33 Å and 1 La at 2.32 Å"}, "shortest_distances_of_other_pairs_Å": {"Ag–Ag": 3.4, "Ag–La": 3.91}, "lowest_mixture_of_other_formulas": [{"formula": "Ag3F4", "space_group": "I-42d", "share_of_atoms": 0.553, "formation_energy_eV_per_atom": -1.241, "structure_is_by_analogy": true}, {"formula": "AgF2", "space_group": "Pbca", "share_of_atoms": 0.237, "formation_energy_eV_per_atom": -1.328, "structure_is_from": "the Materials Project"}, {"formula": "LaF3", "space_group": "P-3c1", "share_of_atoms": 0.21, "formation_energy_eV_per_atom": -4.508, "structure_is_from": "the Materials Project"}], "energy_above_that_mixture_meV_per_atom": 79}, "structure": {"cell": {"a": 10.339, "c": 9.754}, "sites": [["Ag", "18f", 0.0207, 0.2468, 0.6413], ["La", "3a", 0, 0, 0], ["F", "18f", 0.002, 0.2083, 0.3819], ["F", "18f", -0.0008, 0.8123, 0.1311]], "relaxed_in": "r²SCAN", "before_relaxation": {"source": "a calculated one from the Alexandria database", "space_group": "R-3", "cell": {"a": 10.4, "c": 10.237}, "sites": [["Ag", "18f", 0.0079, 0.2425, 0.6411], ["La", "3a", 0, 0, 0], ["F", "18f", 0.0025, 0.1884, 0.3642], ["F", "18f", 0.0236, 0.8215, 0.1196]]}}, "notes_on_the_results": {"notes": ["Through its 6 F, Ag shares edges with 5 Ag, and corners with 4 Ag (Ag–F–Ag 126 to 132°) and 2 La. Through its 6 F, La shares corners with 12 Ag.", "The band gap is direct, at the zone-boundary point k = (0.5, 0.5, 0). Both edges of the gap belong to the minority spin. Here k is in the reciprocal axes of the conventional cell.", "Without a U, the gap in r²SCAN of a compound with moments on an open d shell can be several times too narrow."]}, "run_times": {"relaxation_and_ground_state": ["The learned potential PET-MAD, first guess at the structure, which DFT may not use (19 atoms): 14 s on 4 vCPUs (AMD EPYC).", "r²SCAN single point, 2 runs (19 atoms): 10 s (81 k-points, light settings) and 21 s (54 k-points, spin-polarised) on 4 vCPUs.", "r²SCAN single point, 19 runs (spin-polarised): from 8 s (19 atoms, 100 k-points, light settings) to 47 s (76 atoms, 32 k-points, light settings) on 16 vCPUs, summing to 5.6 min.", "r²SCAN relaxation (19 atoms, 162 k-points, spin-polarised, 10 steps): 39 s on 16 vCPUs (AMD EPYC).", "r²SCAN single point (19 atoms, 81 k-points, spin-polarised, light settings): 1.7 min on 16 vCPUs (Intel Xeon).", "r²SCAN single point with band energies, 2 runs (19 atoms, 162 k-points, spin-polarised): 15 s (bands at 14 k-points) and 25 s (bands at 80 k-points) on 16 vCPUs.", "Together these used 2.3 vCPU-hours."]}}